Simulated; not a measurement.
{"formula": "Li2In2SiSe6", "space_group": "Cc", "property": "point defect", "of": {"defect": "Mg on In's site", "site": ["In", "4a", 0.0222, 0.4035, 0.3127]}, "method": {"name": "HSE06 supercell at one k-point, with the atoms held where r²SCAN+rVV10 left them after a search in PBEsol, and corrected for its size", "program": "VASP 6.6.1, with our DFT code for the band gap and the permittivities, and pydefect 0.10.1 for the correction", "known_error": "Only two deep acceptors' levels were checked, which were 0.06 and 0.13 eV deeper than measured; it binds localised holes less deeply than our study in r²SCAN, by up to 2 eV in the widest gaps."}, "notes": ["Charges from +3 to −1 were calculated, in a supercell of 66 atoms whose images lie 12.6 Å apart. There, at one mean-value k-point, away from Γ, VASP relaxed 21 defect structures with PBEsol, and then, with r²SCAN+rVV10, the best at each charge that the defect held. A relaxation stops, often at its first step in the second functional, once it is predicted to gain under 4 meV more in the first or 8 meV in the second, and that gain is counted. One that runs out of steps may have up to 50 meV left. The size correction (after Kumagai and Oba) uses a static permittivity of 8.8 to 10.7 by axis. Of two sites it is on the one that is lowest at a charge of −1, by 0.01 eV in PBEsol. Its other charges were started only there, and on another site its levels may differ.", "This Mg has no valence electron left to give once the defect's charge is −1, so at +1 the further holes are on the host's atoms. Only the nearest neighbours are listed, so longer bonds may be left out.", "The remaining notes are on the crystal's structure and ground state.", "The gap in r²SCAN+rVV10 is typically 20 to 30% too narrow, by our tests."], "caution": "Some of these results are doubtful; see the notes after them.", "structure": {"cell": {"a": 12.67, "b": 7.368, "c": 12.614, "beta": 109.92}, "sites": [["Li", "4a", 0, 0.1016, 0], ["Li", "4a", 0.2102, 0.3007, 0.6654], ["In", "4a", 0.0222, 0.4035, 0.3127], ["In", "4a", 0.3441, 0.0674, 0.0095], ["Si", "4a", 0.2749, 0.2328, 0.2516], ["Se", "4a", 0.0178, 0.2544, 0.4978], ["Se", "4a", 0.1979, 0.2638, 0.0627], ["Se", "4a", 0.2044, 0.0191, 0.8029], ["Se", "4a", 0.2305, 0.4795, 0.335], ["Se", "4a", 0.3959, 0.2364, 0.6222], ["Se", "4a", 0.4635, 0.2485, 0.3021]], "relaxed_in": "r²SCAN+rVV10", "starting_structure": "a measured one from the Crystallography Open Database"}, "values": {"host_band_gap_eV": 2.46, "stable_charges": [1, -1], "transition_levels": [{"charges": "+1/-1", "above_valence_band_eV": 0.64, "below_conduction_band_eV": 1.81}]}, "ground_state": {"method": "r²SCAN+rVV10", "program": "our DFT code", "energy_above_hull_meV_per_atom": 0, "magnetic_order": "none"}, "notes_on_the_results": {"notes": ["VASP then ran HSE06 on four of the defect's structures and on the perfect cell, with the atoms held. Those are the states that were stable in r²SCAN or might become so, and the hybrid hasn't tested any other charge. The valence-band top is the perfect cell's highest level, moved by r²SCAN's step from its k-point to the true top, and the gap of 2.5 eV is HSE06's by our DFT code.", "As the Fermi level rises through the gap, the defect's charge goes from +1 to −1. (+1/−1) lies 0.64 eV above the valence-band top and 1.81 eV below the conduction-band bottom. It takes more than one electron at once (negative U), and there the charge 0 lies 0.31 eV higher.", "Counting from the valence-band top, the study from r²SCAN+rVV10's energies, in the same gap, has (+1/0) unsettled at 0.34 eV; (0/−1) at 0.62 eV. That study's energy at a charge of 0 isn't plain r²SCAN's, whose self-interaction tends to spread a carrier. The trapped hole's energy is taken from its orbital, as calculated in the same structure without that carrier.", "At a charge of −1, it has 4 Se at 2.56 to 2.61 Å, where In had 4 Se at 2.60 to 2.64 Å. At a charge of +1, it has 4 Se at 2.54 to 2.73 Å, where In had 4 Se at 2.60 to 2.64 Å, and lies 0.5 Å off the site, and one Se atom has moved 1.0 Å off its site, and two Se have formed a bond of 2.41 Å.", "With self-interaction taken out, the study in r²SCAN traps a hole 0.62 eV from the valence-band top, at a charge of 0. Methods can differ by half an eV or more on such a carrier, even on one structure.", "HSE06 often makes so wide a gap too narrow, by a few tenths of an eV or, in the widest, by over 2 eV, so levels may lie further from one edge or both than is given, and one just inside the true gap may be missed."]}, "run_times": {"this_property": ["Our DFT code, r²SCAN single point (22 atoms, 24 k-points): 23 s on 4 vCPUs (AMD EPYC).", "Our DFT code, r²SCAN single point (22 atoms, 75 k-points): 15 s on 16 vCPUs (AMD EPYC).", "Our DFT code, r²SCAN single point with band energies (22 atoms, 24 k-points, bands at 54 k-points): 36 s on 16 vCPUs (Intel Xeon).", "Our DFT code, r²SCAN single point with band energies (22 atoms, 24 k-points, bands at 5 k-points): 22 s on 4 vCPUs (AMD EPYC).", "Our DFT code, HSE06 single point (22 atoms, 24 k-points): 2.8 min on 32 vCPUs (Intel Xeon).", "Our DFT code, r²SCAN single point with band energies (22 atoms, 32 k-points, bands at 4 k-points): 57 s on 4 vCPUs (Intel Xeon).", "Our DFT code, r²SCAN DFPT Γ-point phonons, permittivity and Born charges with their ground state (22 atoms, 30 k-points, further k-points of its own for the field's response): 7.0 min on 16 vCPUs (Intel Xeon).", "pydefect, finite-size charge corrections, 31 runs: 2 to 3 s each on 4 vCPUs, summing to 64 s.", "Its runs, timed or not, include those on the perfect crystal, and the semilocal search for the defect's structures."]}}